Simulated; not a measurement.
{"formula": "Ba3Ta4MoO15", "space_group": "P4/mbm", "property": "relaxed structure and formation energy", "method": {"name": "r²SCAN+U (U = 2.7 eV on Mo)", "program": "dft", "known_error": "On oxides and halides with a U in our tests, it missed measured formation enthalpies by 0.03 eV per atom and volumes by 1% on average. Its competing phases and elements may have used any of our builds. Put on one zero, their energies agreed within 0.13 meV per atom in nine of ten, but about one magnetic run in fifty ended in another state."}, "notes": ["A learned potential took the relaxation's first steps, and DFT finished it. No distortion of lower symmetry was looked for, except any that an order of spins or orbitals brings, so the crystal may be unstable against one.", "The values with spin–orbit coupling rest on a further run, with no atom moved and the spins started along c. All the others leave it out.", "The hull is built from a list of measured and predicted phases of these elements, in the same method. Most of those were relaxed by a learned potential and then loosely by DFT, which in a few left the potential's cell as it was.", "The energies of the metals with a U, and of O₂, F₂ and Cl₂, each have a shift that is fitted to measured formation enthalpies.", "The states at the Fermi level are averaged over about 0.1 eV.", "A label such as Ba1 counts that element's sites, in the structure's order.", "The formation energy is relative to bcc Ba, bcc Ta, Mo's fitted energy and O₂'s fitted energy.", "Our list of phases has no other structure of this formula, so none was compared.", "r²SCAN+U can choose the wrong magnetic order, or give one to a crystal that really has none."], "caution": "Some of these results are doubtful; see the notes after them.", "structure": {"cell": {"a": 12.681, "c": 3.954}, "sites": [["Ba", "2a", 0, 0, 0], ["Ba", "4g", 0.1692, 0.6692, 0], ["Ta", "8j", 0.0736, 0.2153, 0.5], ["Mo", "2c", 0, 0.5, 0.5], ["O", "2d", 0, 0.5, 0], ["O", "4h", 0.283, 0.783, 0.5], ["O", "8i", 0.0811, 0.2052, 0], ["O", "8j", 0.0089, 0.6605, 0.5], ["O", "8j", 0.0663, 0.8598, 0.5]], "relaxed_in": "r²SCAN+U (U = 2.7 eV on Mo)", "before_relaxation": {"source": "a calculated one from the Open Quantum Materials Database", "space_group": "P4/mbm", "cell": {"a": 12.662, "c": 3.967}, "sites": [["Ba", "2a", 0, 0, 0], ["Ba", "4g", 0.1668, 0.6668, 0], ["Ta", "8j", 0.0759, 0.2143, 0.5], ["Mo", "2c", 0, 0.5, 0.5], ["O", "2d", 0, 0.5, 0], ["O", "4h", 0.2787, 0.7787, 0.5], ["O", "8i", 0.0818, 0.2066, 0], ["O", "8j", 0.0057, 0.6584, 0.5], ["O", "8j", 0.0656, 0.859, 0.5]]}}, "values": {"formation_energy_eV_per_atom": -3.215, "energy_above_hull_meV_per_atom": 17, "band_gap_eV": 0.0, "states_at_fermi_level_per_eV_per_atom": 0.02, "unenhanced_sommerfeld_coefficient_mJ_per_K2_per_mol_of_atoms": 0.06, "density_g_per_cm3": 7.69, "volume_Å3_per_atom": 13.82, "magnetic_order": "antiferromagnetic", "kind_of_order_is_decided_in_this_method": false, "net_moment_μB_per_formula_unit": 0.0, "formation_energy_with_spin_orbit_eV_per_atom": -3.213, "band_gap_with_spin_orbit_eV": 0.0, "states_at_fermi_level_with_spin_orbit_per_eV_per_atom": 0.02, "dimensions_of_bonding": 3, "is_polar": false, "nearest_neighbours_Å": {"Ta–O": 1.89, "Mo–O": 1.98, "Ba–O": 2.79}, "neighbours": {"Ba1": "12 O (8 at 2.79 and 4 at 2.80 Å) [BaO₁₂ cuboctahedron]", "Ba2": "13 O at 2.84 to 3.38 Å [2 more O at 3.55 Å]", "Ta": "6 O at 1.89 to 2.07 Å [TaO₆ octahedron, angles 85 to 98°]", "Mo": "6 O (2 at 1.98 and 4 at 2.04 Å) [MoO₆ octahedron, angles 84 to 96°]", "O1": "2 Mo at 1.98 Å (180° apart) and 2 Ba at 3.03 Å", "O2": "2 Ta at 2.01 Å (141° apart) and 2 Ba at 2.84 Å", "O3": "2 Ta at 1.98 Å (171° apart) and 2 Ba at 2.80 and 3.20 Å", "O4": "1 Ta at 1.89 Å, 1 Mo at 2.04 Å (Ta–O–Mo 143°) and 2 Ba at 2.84 Å", "O5": "2 Ta at 2.01 and 2.07 Å (176° apart) and 4 Ba (2 at 2.79 and 2 at 3.38 Å)"}, "shortest_distances_of_other_pairs_Å": {"Ba–Ta": 3.5, "Ba–Mo": 3.62, "Ta–Mo": 3.73, "Ta–Ta": 3.79, "Ba–Ba": 3.95, "Mo–Mo": 3.95}, "lowest_mixture_of_other_formulas": [{"formula": "BaTa2O6", "space_group": "Pbam", "share_of_atoms": 0.685, "formation_energy_eV_per_atom": -3.382, "structure_is_by_analogy": true}, {"formula": "Ba2TaMoO6", "space_group": "Fm-3m", "share_of_atoms": 0.217, "formation_energy_eV_per_atom": -3.107, "structure_is_from": "Alexandria"}, {"formula": "BaMoO4", "space_group": "I4_1/a", "share_of_atoms": 0.065, "formation_energy_eV_per_atom": -2.666, "structure_is_from": "the Materials Project"}, {"formula": "MoO2", "space_group": "P4_2/mnm", "share_of_atoms": 0.033, "formation_energy_eV_per_atom": -2.052, "structure_is_from": "the Materials Project"}], "energy_above_that_mixture_meV_per_atom": 17}, "notes_on_the_results": {"notes": ["Through its 12 O, Ba1 shares faces with 6 Ba and 8 Ta, and corners with 8 Ba. Through its 13 O, Ba2 shares faces with 4 Ba, 4 Ta and 2 Mo, edges with 4 Ta, and corners with 5 Ba. Through its 6 O, Ta shares faces with 4 Ba, edges with 2 Ba, and corners with 5 Ta (Ta–O–Ta 141 to 176°) and 1 Mo. Through its 6 O, Mo shares faces with 4 Ba, and corners with 4 Ta and 2 Mo (Mo–O–Mo 180°).", "The magnetic order is undecided, since the lowest states are too close to rank with confidence.", "Occupations of the d shells' natural orbitals, out of 1 for each spin, with U = 2.7 eV on Mo: Mo, majority 0.98, 0.73, 0.67, 0.35, 0.33 and minority 0.32, 0.30, 0.18, 0.17, 0.13.", "The electrons with a U may settle in several states, and this is the lowest that a search found in this cell.", "Its Fermi level lies about 1.4 eV above a gap of about 1.0 eV, with 4 electrons between them for every 46 atoms.", "The crystal comes out as a metal with its U, which suits insulators: a U favours moments, and an order of charges or orbitals that would open a gap can be missed."]}, "run_times": {"relaxation_and_ground_state": ["The learned potential PET-MAD, first guess at the structure, which DFT may not use (46 atoms): 11 s on 4 vCPUs (AMD EPYC).", "r²SCAN+U single point, 7 runs (46 atoms): from 32 s (40 k-points, light settings) to 62 s (16 k-points, spin-polarised) on 4 vCPUs (AMD EPYC), summing to 5.8 min.", "r²SCAN+U single point, 16 runs (spin-polarised): from 10 s (46 atoms, 12 k-points, light settings) to 2.3 min (92 atoms, 45 k-points) on 16 vCPUs (AMD EPYC), summing to 12 min.", "r²SCAN+U search for the lowest filling of the orbitals, 2 runs (46 atoms, 4 k-points, spin-polarised, light settings): 46 s to 14 min each on 4 vCPUs (AMD EPYC).", "r²SCAN+U relaxation, 3 runs (spin-polarised): from 60 s (46 atoms, 90 k-points, 6 steps) to 2.0 min (92 atoms, 24 k-points, 2 steps) on 16 vCPUs (AMD EPYC), summing to 4.8 min.", "r²SCAN+U single point with band energies (46 atoms, 144 k-points, bands at 82 k-points, spin-polarised): 1.8 min on 16 vCPUs (AMD EPYC).", "r²SCAN+U single point with density of states (46 atoms, 32 k-points, 256-point k-mesh for the density of states, spin-polarised): 73 s on 16 vCPUs (AMD EPYC).", "r²SCAN+U+SOC single point with density of states (46 atoms, 32 k-points, 256-point k-mesh for the density of states): 2.9 min on 16 vCPUs (AMD EPYC).", "Together these used 7.4 vCPU-hours."]}}